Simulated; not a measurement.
{"formula": "Fe2OF3", "space_group": "Amm2", "property": "piezoelectric response", "method": {"name": "r²SCAN+U (U = 2.5 eV on Fe), from the Berry phases and stresses of strained cells, the Born charges and the vibrations at Γ, at 0 K, with those charges from Berry phases, and with the electronic permittivity in HSE06, in its magnetic order", "program": "dft", "known_error": "In our tests of r²SCAN on three crystals like wurtzite, d₃₃ was 2 to 20% from the measured one, and a soft crystal's coefficients, or those whose electrons' and atoms' parts largely cancel, can be much further off; none of those tests was on a magnet."}, "notes": ["Perturbation theory here doesn't take r²SCAN with spin, so the electronic permittivity, on which k² and g rest in part, is HSE06's. In our tests HSE06's electronic permittivity was 5% below the measured one in MnO, and 7 to 25% below PBEsol+U's in four oxides.", "The coefficients are the independent ones of one domain, in Voigt's notation, with x along a and y in the plane of a and b. e is for a held strain, and d for a free crystal. Both change sign in the inverted crystal.", "The remaining notes are on the crystal's structure and ground state.", "In our tests on five chlorides and bromides, the gap in r²SCAN with a U was up to 1.5 eV too narrow. We have tested no fluoride, whose gap may be several eV too narrow.", "r²SCAN+U can choose the wrong magnetic order, or give one to a crystal that really has none."], "caution": "The crystal's structure or ground state is in some doubt; see the notes after the results.", "values": {"largest_longitudinal_e_C_per_m2": 0.74, "largest_longitudinal_d_pC_per_N": 10.1, "largest_shear_d_pC_per_N": 23.0, "size_of_hydrostatic_d_pC_per_N": 0.1, "largest_longitudinal_g_mV_m_per_N": 78.0, "largest_thickness_coupling_k2_percent": 2.2, "largest_shear_thickness_coupling_k2_percent": 10.8, "largest_clamped_film_e31f_C_per_m2": 1.17, "largest_harvesting_figure_GPa": 10.2, "e_C_per_m2": {"e15": -0.75, "e24": -0.02, "e31": -0.52, "e32": 0.1, "e33": 0.18}, "d_pC_per_N": {"d15": -23.0, "d24": -0.9, "d31": -4.2, "d32": 2.2, "d33": 1.9}, "elastic_constants_GPa": {"C11": 227, "C12": 113, "C13": 95.8, "C22": 220, "C23": 45.0, "C33": 262, "C44": 22.2, "C55": 32.4, "C66": 59.7}}, "structure": {"cell": {"a": 3.099, "b": 6.84, "c": 6.568}, "sites": [["Fe", "2a", 0, 0, 0], ["Fe", "2b", 0.5, 0, 0.4594], ["O", "2a", 0, 0, 0.2927], ["F", "2a", 0, 0, 0.6869], ["F", "4e", 0.5, 0.2115, 0.9887]], "relaxed_in": "r²SCAN+U (U = 2.5 eV on Fe)", "starting_structure": "a calculated one from the Alexandria database"}, "ground_state": {"method": "r²SCAN+U", "program": "dft", "energy_above_hull_meV_per_atom": 29, "magnetic_order": "ferrimagnetic"}, "notes_on_the_results": {"notes": ["The longitudinal e is largest in size along (x, y, z) = (0.83, 0.00, 0.55), at −0.74 C/m². Of that, +0.30 comes from the electrons with the atoms held, and −1.04 from the atoms' shifts, to which the vibration at 491 cm⁻¹ (83% O and 14% Fe, by kinetic energy) gives −0.54.", "A plate's most nearly longitudinal thickness vibration has a coupling k² of up to 2.2%, with the plate's normal along (x, y, z) = (0.80, 0.00, 0.59). Along it, the static permittivity with the cell held is 13.3, and the stiffness against stretching is 201 GPa. A shear thickness vibration's k² is up to 10.8%, with the normal along a. Its motion is along (x, y, z) = (0.00, 0.00, 1.00), with an e of 0.75 C/m² in size and a stiffness at zero field of 32.4 GPa. The static permittivity along that normal is 15.9.", "In a film that its substrate holds in the plane, the transverse coefficient e₃₁,f, which is the charge on its faces for a stretch in the plane, is up to 1.17 C/m² in size, with the film's normal along (x, y, z) = (0.92, 0.00, 0.39). With that normal, e₃₁,f is +1.17 C/m² for a stretch along (x, y, z) = (−0.39, 0.00, 0.92), against +0.22 for one across that. Of the +1.17, −0.56 comes from the electrons with the atoms held, and +1.73 from the atoms' shifts, to which the vibration at 491 cm⁻¹ (83% O and 14% Fe, by kinetic energy) gives +1.06. The harvesting figure e₃₁,f²/ε is up to 10.2 GPa, with the normal along (x, y, z) = (0.90, 0.00, 0.43), where the film's relative permittivity is 15.1.", "In size, the largest longitudinal d is 10.1 pC/N, along (x, y, z) = (0.83, 0.00, 0.56). The largest voltage coefficient g of a plate with electrodes on its faces, which is d over the free crystal's permittivity, both along its normal, is 78.0 mV m/N, along (x, y, z) = (0.77, 0.00, 0.63). The largest shear coefficient of any cut is 23.0 pC/N in size, with the field along a, and the shear in a plane that contains the field. The hydrostatic coefficient, which is the polarisation that an equal pressure on all sides gives, is 0.1 pC/N in size. For a field along the polar axis, in whichever sense gives the larger result, the least of the three principal strain coefficients is −2.2 pC/N.", "For comparison, the crystal was relaxed again and calculated wholly in PBEsol, with a U of 3.5 eV on Fe. Its volume there is 0.3% smaller. Its gap on the k-mesh is then 0.79 eV. That gives a largest longitudinal e of 0.82 C/m² and d of 12.5 pC/N. That relaxation, and any run in PBEsol with phonons or Berry phases, count in this record's times, but not in its values.", "The remaining notes are on the crystal's structure and ground state.", "In rougher runs, whose k-points may differ, another magnetic order lies only 2.9 meV per Fe above the one that is given, and has a gap in r²SCAN+U that is about 0.5 eV wider."]}, "run_times": {"this_property": ["r²SCAN+U finite-difference Γ-point phonons with their ground state (6 atoms, 192 k-points, spin-polarised): 65 s on 16 vCPUs (AMD EPYC).", "r²SCAN+U single point with Berry-phase polarisation, 24 runs (6 atoms, spin-polarised): from 11 s (288 k-points) to 58 s (360 k-points) on 4 vCPUs, summing to 11 min.", "HSE06 single point (6 atoms, 64 k-points, spin-polarised): 76 s on 16 vCPUs (AMD EPYC).", "HSE06 DFPT permittivity and Born charges with their ground state (6 atoms, 64 k-points, further k-points of its own for the field's response, spin-polarised): 76 s on 16 vCPUs (AMD EPYC).", "PBEsol+U single point, 5 runs (6 atoms, spin-polarised): from 6 s (64 k-points, light settings) to 17 s (512 k-points) on 4 vCPUs, summing to 50 s.", "PBEsol+U search for the lowest filling of the orbitals, 2 runs (6 atoms, 45 k-points, spin-polarised, light settings): 4 to 13 s each on 4 vCPUs.", "PBEsol+U relaxation (6 atoms, 252 k-points, spin-polarised, 5 steps): 14 s on 4 vCPUs (Intel Xeon).", "PBEsol+U single point with band energies, 2 runs (6 atoms, 512 k-points, spin-polarised): 15 s (bands at 48 k-points) and 26 s (bands at 275 k-points) on 4 vCPUs (AMD EPYC).", "PBEsol+U DFPT Γ-point phonons, permittivity and Born charges with their ground state (6 atoms, 192 k-points, 768-point k-mesh for the field's response in a reduced basis, 1,600-point k-mesh for the sum of the electric susceptibility, spin-polarised): 2.0 min on 16 vCPUs (AMD EPYC).", "PBEsol+U single point with Berry-phase polarisation, 7 runs (6 atoms, 539 k-points, spin-polarised): 15 to 27 s each on 4 vCPUs, summing to 2.7 min.", "Together these used 2.6 vCPU-hours."]}}